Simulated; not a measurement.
{"material": "amorphous SiO₂/largely crystalline HfO₂ with an oxide layer of 75% Tl and 25% Ti", "family": "dipole layers between amorphous silica and largely crystalline hafnia", "design": {"dopant": "Tl", "codopant": "Ti", "share": 25}, "added_cations_1e14_per_cm2": {"Ti": 1.81, "Tl": 5.44}, "method": "Learned potentials made this structure. NEP89 quenched the two films, and PET-MAD relaxed them, and then, with every mass set to 25 u, melted the middle of the stack at 5000 K, held it at 3200 K for 4.5 ps, cooled it to 1400 K in 9 ps and then to 100 K, and relaxed it. r²SCAN at 500 eV (PAW, Γ point, dipole correction) then relaxed it for up to 12 steps, towards 0.12 eV/Å. Atoms tagged 0 stayed where the potentials put them, and those tagged 2 moved as one body. The undoped stacks' and crystalline oxides' values were calculated beforehand in the DFT code, with the same PAW files. A threshold shift is the vacuum step of a blank, which is the same stack with a layer of HfO₂, less this stack's.", "check_against_measurements": "This method missed its check: for six elements, differences between mean shifts were 0.32 V off, where 0.25 was allowed and predicting no change gives 0.44. That supports a large change's direction, and not its size. The other quantities are unchecked. Measured with Ti alone, in other stacks: about +0.25 V for 1 nm of its oxide (Maeng et al., Applied Physics Letters 96, 082905, 2010). No measured shift was compared for Tl.", "limits": "There is no silicon channel, gate metal or fixed charge, and the layer was put at the interface by hand. The potentials have no explicit long-range electrostatics. PET-MAD's energies favour large dipoles more than r²SCAN's do, so it probably exaggerates differences between layers. The slab's free faces can set its gap. The melt's height is fixed by an assumed volume for each oxide, which the added thickness mostly repeats.", "note": "This is one small glass. Its step scatters from glass to glass by 0.6 to 1.2 V, depending on the layer, so only the mean of many is a prediction. A state's shares are as the DFT code divides it among the atoms, and another division would give other shares.", "zero_of_the_shifts": "The blank only adds HfO₂ to HfO₂, which should shift nothing, yet its vacuum step lies 0.26 ± 0.05 V from that of the stack with no layer, for an unknown cause. So the zero of these shifts is unsure by about that much, and those from the blank were mostly more negative than the measured ones.", "threshold_shift_of_all_cells_V": {"mean": -0.962, "standard_error": 0.072, "cells": 125, "mean_from_the_stack_with_no_layer": -0.69}, "r2SCAN": {"vacuum_step_hafnia_less_silica_eV": -1.165, "slab_gap_eV": 2.72, "highest_filled_state_shares": {"O": 0.53, "Si": 0.02, "Hf": 0.02, "Tl": 0.43, "Ti": 0.01}, "lowest_empty_state_shares": {"O": 0.24, "Si": 0.0, "Hf": 0.06, "Tl": 0.01, "Ti": 0.68}, "threshold_shift_V": 0.417, "largest_force_left_eV_per_angstrom": 0.107, "dopants": {"Ti": {"effective_coordination_number": 4.17, "oxygen_bond_angstrom": 1.855, "share_of_its_oxygens_on_Si": 0.12, "share_of_its_oxygens_on_Hf": 0.75}, "Tl": {"effective_coordination_number": 2.26, "oxygen_bond_angstrom": 2.466, "share_of_its_oxygens_on_Si": 0.36, "share_of_its_oxygens_on_Hf": 0.64}}, "Si_O_Si_bridges": 46, "oxygens_on_one_Si": 4, "O_O_bonds": 0}, "structure_from_the_learned_potentials": {"cell_angstrom": [10.5, 10.5, 29.0], "elements": "O Si Si O Si Si O O O O O O O O Si Si O Si O O Si O Si O O O O O O O O O Si Si Si Si O Si O O O O O O O O O Si Si Si O O Si O Si Si Si O O Si O Si O O O O O O O O Si O O O O Hf O Hf Hf O O Hf O O Hf O O O O O O O O O Hf O O O O Hf Hf O Hf Hf Hf O O Hf O Hf O O Hf Hf Hf O Hf O Hf Hf O Hf O O O O O O O O O O O O Hf O O Hf O O Hf Hf O O O Tl O Tl Ti Tl O O O Ti Tl O Tl O Tl", "tags": "001111010100100111101010100001111000001110011111100001000101111000001001212112212111211222221112121212211222212222211212111111122121111222211212111111111111111", "positions_angstrom": [[3.792, 8.636, 7.652], [7.759, 6.128, 5.919], [9.725, 1.052, 9.376], [5.314, 9.797, 12.241], [10.494, 8.736, 8.92], [0.342, 8.838, 11.842], [2.529, 9.743, 5.722], [3.988, 5.184, 9.809], [0.84, 8.974, 7.526], [9.684, 7.328, 8.971], [9.82, 1.981, 8.054], [0.315, 0.647, 6.034], [0.903, 8.719, 10.257], [5.934, 2.507, 5.628], [5.158, 8.145, 8.393], [5.666, 0.744, 12.987], [8.007, 3.518, 11.818], [3.212, 1.092, 9.095], [6.44, 3.079, 9.7], [5.305, 6.587, 8.01], [0.717, 1.219, 11.966], [7.894, 6.068, 7.53], [4.564, 5.364, 11.334], [7.062, 10.428, 5.582], [9.819, 1.747, 12.616], [6.581, 5.103, 5.47], [7.075, 1.338, 7.78], [5.059, 8.904, 5.345], [7.426, 7.683, 5.51], [5.231, 8.431, 9.97], [0.925, 7.584, 12.653], [6.117, 0.46, 10.14], [7.292, 4.213, 10.534], [0.003, 4.905, 6.057], [1.467, 10.311, 6.807], [2.9, 5.617, 5.852], [6.392, 8.9, 7.65], [5.436, 4.038, 5.936], [3.827, 4.075, 12.056], [4.078, 6.647, 12.073], [8.513, 1.498, 10.339], [0.161, 3.307, 5.904], [8.515, 2.015, 5.731], [6.202, 5.243, 11.156], [1.076, 10.222, 12.445], [0.546, 1.236, 10.33], [3.069, 2.377, 10.101], [8.381, 1.943, 11.899], [6.095, 1.633, 9.012], [7.073, 1.446, 6.162], [10.377, 5.223, 7.656], [4.625, 1.343, 8.36], [3.629, 8.592, 6.016], [8.514, 4.983, 9.731], [6.535, 8.962, 6.011], [9.963, 1.967, 6.434], [4.356, 5.309, 8.275], [1.923, 2.218, 12.409], [9.2, 5.596, 5.336], [3.342, 2.586, 11.702], [3.507, 10.356, 10.156], [5.003, 9.89, 10.63], [9.5, 10.02, 8.931], [1.372, 5.433, 5.384], [4.016, 4.548, 5.264], [2.956, 5.472, 7.477], [5.168, 4.098, 7.551], [2.117, 0.875, 7.881], [9.262, 9.07, 11.817], [3.246, 7.139, 5.444], [9.157, 5.873, 8.509], [7.198, 1.172, 12.675], [4.236, 7.467, 23.736], [4.203, 3.922, 20.072], [0.739, 10.282, 23.691], [5.921, 10.449, 19.58], [4.262, 9.185, 20.076], [0.738, 3.662, 22.201], [4.239, 8.913, 22.214], [7.453, 2.476, 16.212], [5.991, 5.077, 21.719], [2.399, 5.302, 19.533], [7.769, 6.458, 19.967], [0.502, 9.089, 16.417], [4.238, 3.661, 22.203], [0.725, 1.177, 19.698], [4.25, 7.183, 16.186], [5.99, 10.327, 21.729], [0.738, 5.027, 23.676], [7.736, 10.281, 23.69], [7.74, 5.028, 23.676], [2.489, 5.076, 21.72], [7.752, 3.952, 20.003], [9.311, 9.351, 18.172], [2.554, 10.491, 19.605], [7.736, 2.223, 23.732], [9.523, 3.885, 18.064], [7.736, 7.468, 23.734], [2.23, 6.648, 17.908], [5.987, 6.323, 23.306], [7.747, 7.847, 18.535], [4.236, 2.221, 23.734], [0.738, 8.915, 22.216], [0.764, 2.506, 18.177], [7.785, 2.754, 18.289], [2.489, 2.547, 21.918], [9.488, 7.8, 21.924], [7.738, 8.914, 22.215], [9.487, 10.327, 21.734], [6.013, 5.287, 19.577], [5.987, 7.8, 21.923], [2.488, 10.328, 21.731], [9.487, 6.322, 23.306], [9.486, 1.08, 23.315], [2.488, 6.323, 23.306], [0.745, 9.182, 19.994], [9.549, 5.31, 19.576], [0.738, 2.224, 23.73], [9.386, 0.15, 19.704], [5.988, 1.076, 23.313], [0.718, 6.468, 19.849], [0.724, 7.993, 18.293], [2.513, 3.876, 18.015], [2.622, 1.396, 18.055], [9.47, 6.804, 18.033], [6.28, 6.543, 17.94], [7.586, 1.242, 19.719], [9.487, 2.548, 21.92], [4.242, 10.279, 23.688], [5.93, 3.81, 18.136], [4.239, 5.027, 23.676], [4.231, 6.375, 19.527], [2.636, 9.144, 18.098], [0.758, 3.907, 19.988], [4.257, 7.782, 18.034], [9.489, 5.076, 21.718], [5.986, 2.548, 21.919], [7.737, 3.662, 22.201], [2.489, 7.802, 21.924], [4.305, 1.217, 19.909], [4.212, 2.638, 18.505], [2.488, 1.078, 23.313], [7.701, 9.198, 20.11], [0.738, 7.468, 23.735], [4.535, 1.688, 12.33], [1.273, 5.738, 11.243], [9.357, 1.36, 18.026], [6.061, 5.726, 15.547], [6.706, 0.92, 16.05], [7.706, 7.979, 12.99], [5.758, 1.192, 17.726], [6.018, 9.054, 18.076], [0.548, 1.424, 16.346], [9.878, 10.497, 16.584], [2.61, 0.126, 15.734], [5.564, 0.664, 14.59], [3.215, 8.233, 13.552], [8.179, 10.349, 15.823], [2.342, 5.757, 15.638]]}, "structure_after_r2SCAN": {"cell_angstrom": [10.5, 10.5, 29.0], "elements": "O Si Si O Si Si O O O O O O O O Si Si O Si O O Si O Si O O O O O O O O O Si Si Si Si O Si O O O O O O O O O Si Si Si O O Si O Si Si Si O O Si O Si O O O O O O O O Si O O O O Hf O Hf Hf O O Hf O O Hf O O O O O O O O O Hf O O O O Hf Hf O Hf Hf Hf O O Hf O Hf O O Hf Hf Hf O Hf O Hf Hf O Hf O O O O O O O O O O O O Hf O O Hf O O Hf Hf O O O Tl O Tl Ti Tl O O O Ti Tl O Tl O Tl", "tags": "001111010100100111101010100001111000001110011111100001000101111000001001212112212111211222221112121212211222212222211212111111122121111222211212111111111111111", "positions_angstrom": [[3.792, 8.636, 7.652], [7.759, 6.128, 5.919], [9.712, 1.051, 9.378], [5.263, 9.787, 12.216], [10.5, 8.733, 8.925], [0.416, 8.843, 11.866], [2.529, 9.743, 5.722], [3.988, 5.172, 9.804], [0.84, 8.974, 7.526], [9.684, 7.327, 8.972], [9.82, 1.981, 8.054], [0.315, 0.647, 6.034], [0.911, 8.708, 10.261], [5.934, 2.507, 5.628], [5.158, 8.145, 8.393], [5.592, 0.739, 12.927], [8.0, 3.483, 11.82], [3.208, 1.098, 9.085], [6.44, 3.055, 9.704], [5.305, 6.587, 8.01], [0.709, 1.22, 11.96], [7.894, 6.068, 7.53], [4.572, 5.355, 11.322], [7.062, 10.428, 5.582], [9.793, 1.691, 12.622], [6.581, 5.103, 5.47], [7.075, 1.338, 7.78], [5.059, 8.904, 5.345], [7.426, 7.683, 5.51], [5.21, 8.41, 9.966], [1.026, 7.6, 12.666], [6.112, 0.418, 10.115], [7.297, 4.189, 10.532], [0.003, 4.905, 6.057], [1.467, 10.311, 6.807], [2.9, 5.617, 5.852], [6.392, 8.9, 7.65], [5.436, 4.038, 5.936], [3.799, 4.087, 12.043], [4.088, 6.648, 12.042], [8.49, 1.462, 10.346], [0.161, 3.307, 5.904], [8.515, 2.015, 5.731], [6.201, 5.211, 11.15], [1.144, 10.242, 12.43], [0.529, 1.241, 10.33], [3.026, 2.394, 10.065], [8.352, 1.901, 11.907], [6.095, 1.614, 9.014], [7.073, 1.446, 6.162], [10.377, 5.223, 7.656], [4.625, 1.343, 8.36], [3.629, 8.592, 6.016], [8.51, 4.963, 9.722], [6.535, 8.962, 6.011], [9.963, 1.967, 6.434], [4.356, 5.309, 8.275], [1.898, 2.25, 12.393], [9.2, 5.596, 5.336], [3.307, 2.608, 11.658], [3.493, 10.357, 10.133], [4.979, 9.87, 10.61], [9.505, 10.014, 8.941], [1.372, 5.433, 5.384], [4.016, 4.548, 5.264], [2.956, 5.472, 7.477], [5.168, 4.098, 7.551], [2.117, 0.875, 7.881], [9.339, 9.07, 11.916], [3.246, 7.139, 5.444], [9.157, 5.873, 8.509], [7.149, 1.145, 12.692], [3.818, 7.216, 23.688], [3.781, 3.67, 20.024], [0.321, 10.03, 23.643], [5.511, 10.197, 19.532], [3.85, 8.929, 20.021], [0.32, 3.41, 22.153], [3.821, 8.662, 22.166], [7.108, 2.274, 16.205], [5.572, 4.825, 21.672], [1.986, 5.046, 19.482], [7.354, 6.214, 19.935], [0.08, 8.852, 16.369], [3.82, 3.409, 22.156], [0.311, 0.922, 19.657], [3.853, 6.902, 16.16], [5.572, 10.075, 21.682], [0.319, 4.775, 23.628], [7.318, 10.029, 23.643], [7.322, 4.776, 23.628], [2.07, 4.824, 21.672], [7.339, 3.71, 19.967], [8.894, 9.102, 18.122], [2.142, 10.238, 19.557], [7.318, 1.972, 23.684], [9.12, 3.64, 18.045], [7.318, 7.216, 23.687], [1.808, 6.388, 17.855], [5.569, 6.072, 23.258], [7.336, 7.589, 18.5], [3.818, 1.97, 23.686], [0.32, 8.663, 22.169], [0.358, 2.258, 18.152], [7.391, 2.509, 18.28], [2.071, 2.295, 21.871], [9.07, 7.549, 21.877], [7.32, 8.663, 22.167], [9.069, 10.075, 21.687], [5.597, 5.033, 19.535], [5.569, 7.548, 21.876], [2.069, 10.076, 21.684], [9.069, 6.07, 23.258], [9.068, 0.828, 23.268], [2.07, 6.071, 23.258], [0.322, 8.929, 19.941], [9.138, 5.072, 19.537], [0.32, 1.972, 23.683], [8.976, -0.111, 19.661], [5.569, 0.824, 23.265], [0.307, 6.224, 19.807], [0.315, 7.739, 18.247], [2.107, 3.627, 17.961], [2.208, 1.142, 18.024], [9.055, 6.55, 17.992], [5.87, 6.286, 17.908], [7.168, 0.989, 19.683], [9.069, 2.296, 21.873], [3.824, 10.028, 23.64], [5.523, 3.556, 18.105], [3.821, 4.775, 23.629], [3.812, 6.121, 19.478], [2.219, 8.89, 18.053], [0.35, 3.66, 19.946], [3.845, 7.532, 18.001], [9.071, 4.824, 21.671], [5.568, 2.296, 21.872], [7.318, 3.411, 22.154], [2.07, 7.55, 21.876], [3.902, 0.966, 19.859], [3.804, 2.387, 18.466], [2.07, 0.826, 23.266], [7.287, 8.943, 20.062], [0.32, 7.216, 23.687], [4.533, 1.711, 12.207], [1.32, 5.772, 11.214], [8.949, 1.117, 18.006], [5.692, 5.478, 15.533], [6.347, 0.733, 16.031], [7.881, 8.091, 13.268], [5.372, 0.948, 17.678], [5.602, 8.796, 18.032], [0.13, 1.186, 16.316], [9.465, 10.261, 16.552], [2.191, -0.034, 15.665], [5.304, 0.652, 14.505], [3.329, 8.14, 13.653], [7.787, 10.116, 15.746], [1.924, 5.508, 15.574]]}, "run_times": ["melt and quench of 2 cells with the learned potential PET-MAD, 64 runs (159 atoms): 1,997 to 5,311 s each on 4 vCPUs (AMD EPYC, Intel Xeon).", "r²SCAN relaxation, 125 runs (159 atoms): 112 to 1,273 s each on 16 vCPUs (AMD EPYC, Intel Xeon).", "HSE06 single point, 4 runs (159 atoms): 459 to 720 s each on 16 vCPUs (AMD EPYC)."]}